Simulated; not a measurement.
{"formula": "C12H12Cu2N8", "space_group": "P2_1/c", "property": "orbital make-up of the electronic states", "method": {"name": "r²SCAN+rVV10, with Löwdin's projections of the states", "program": "our DFT code", "known_error": "In our tests on 61 crystals, our DFT code and VASP agreed within 0.05 eV on a centre and 1 point on a share nine times in ten, but another choice of orbitals often changes a share by 10 to 60% of itself, and typically moves a centre by 0.1 eV, or by 0.3 for an early metal's d and 0.7 for a metal's p."}, "notes": ["Our DFT code projects the states on free atoms' orbitals, made orthogonal by Löwdin's method, and our own script averages over energy, so counts and shares are approximate.", "A shell's centre is the mean energy of the middle 80% of its filled states, over all its element's atoms, and its marks are the means around their 10% and 90% points. Its count includes its share of the bonds, so a formally empty shell has one too.", "What a shell has below the lowest energy that is counted, as in the 2s bands of N, O and F, is left out, so its count can be short.", "Energies are from the valence-band top, and states are counted down to −12 eV. A shell may have gaps between its marks, so its centre is a mean and needn't be a level. Weight in a distant band can pull a mark far out, and the centre too.", "The shares of the highest filled and the lowest empty state are means over any states that are degenerate with them. Those within 0.3 eV can differ, since a flatter band nearby can outweigh that state.", "The rest of the states lies in shells that aren't named, such as most elements' outer s, or in no orbital, as between the atoms. Most metals' empty p shells aren't projected on, so their neighbours' counts and shares take in part of that weight.", "The remaining notes are on the crystal's structure and ground state.", "The gap in r²SCAN+rVV10 is typically 20 to 30% too narrow, by our tests."], "values": {"filled_shells": {"Cu 3d": {"electrons_per_atom": 9.6, "centre_eV": -0.82, "lower_mark_eV": -3.4, "upper_mark_eV": -0.1}, "C 2p": {"electrons_per_atom": 2.4, "centre_eV": -5.72, "lower_mark_eV": -8.2, "upper_mark_eV": -2.9}, "N 2p": {"electrons_per_atom": 3.5, "centre_eV": -4.9, "lower_mark_eV": -7.8, "upper_mark_eV": -1.6}, "H 1s": {"electrons_per_atom": 0.6, "centre_eV": -5.79, "lower_mark_eV": -8.3, "upper_mark_eV": -4.0}}, "shares_within_0.3_eV_of_the_valence_band_top_percent": {"Cu 3d": 73, "N 2p": 14, "C 2p": 6, "the rest": 7}, "shares_within_0.3_eV_of_the_conduction_band_bottom_percent": {"N 2p": 47, "C 2p": 36, "Cu 3d": 8, "H 1s": 4, "the rest": 5}, "shares_of_the_highest_filled_state_percent": {"Cu 3d": 67, "N 2p": 20, "C 2p": 6, "the rest": 7}, "shares_of_the_lowest_empty_state_percent": {"N 2p": 46, "C 2p": 32, "Cu 3d": 10, "H 1s": 5, "the rest": 7}}, "structure": {"cell": {"a": 3.765, "b": 18.238, "c": 9.943, "beta": 94.16}, "sites": [["Cu", "4e", 0.1292, 0.137, 0.2881], ["C", "4e", 0.0928, 0.0074, 0.6337], ["C", "4e", 0.1673, 0.0625, 0.5425], ["C", "4e", 0.1867, 0.0162, 0.7812], ["C", "4e", 0.2035, 0.721, 0.617], ["C", "4e", 0.3493, 0.1318, 0.5881], ["C", "4e", 0.4871, 0.6525, 0.4677], ["N", "4e", 0.0723, 0.055, 0.4096], ["N", "4e", 0.0702, 0.7274, 0.1616], ["N", "4e", 0.3381, 0.6599, 0.5797], ["N", "4e", 0.3732, 0.1388, 0.1305], ["H", "4e", 0.0965, 0.069, 0.8175], ["H", "4e", 0.067, 0.5277, 0.3372], ["H", "4e", 0.1565, 0.173, 0.6165], ["H", "4e", 0.4746, 0.0137, 0.8043], ["H", "4e", 0.4941, 0.1549, 0.5068], ["H", "4e", 0.5327, 0.1226, 0.6763]], "relaxed_in": "r²SCAN+rVV10", "starting_structure": "a measured one from the Crystallography Open Database"}, "ground_state": {"method": "r²SCAN+rVV10", "program": "our DFT code", "energy_above_hull_meV_per_atom": 226, "magnetic_order": "none"}, "notes_on_the_results": {"notes": ["The remaining notes are on the crystal's structure and ground state.", "Its volume ends 6% smaller than in the measured structure from which it began. The calculation leaves out thermal and zero-point expansion."]}, "run_times": {"this_property": ["Our DFT code, r²SCAN+rVV10 single point with density of states (68 atoms, 63 k-points, 270-point k-mesh for the density of states): 2.5 min on 16 vCPUs (AMD EPYC)."]}}